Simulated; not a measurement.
{"formula": "Ag5Br2Cl5", "space_group": "P-1", "property": "relaxed structure and formation energy", "method": {"name": "r²SCAN+rVV10", "program": "dft"}, "notes": ["The hull is built from a list of measured and predicted phases of these elements, in the same method. Most of those were relaxed by a learned potential and then loosely by DFT, which in a few left the potential's cell as it was.", "In our tests the cohesive energies of 22 transition metals missed by 0.4 eV per atom on average, and a compound carries its elements' errors in proportion.", "The states at the Fermi level are averaged over about 0.1 eV.", "A label such as Ag1 counts that element's sites, in the structure's order.", "The formation energy is relative to fcc Ag, solid Br₂ and Cl₂ molecules."], "caution": "Some of these results are doubtful; see the notes after them.", "values": {"formation_energy_eV_per_atom": -0.57, "energy_above_hull_meV_per_atom": 10, "cohesive_energy_eV_per_atom": 2.68, "band_gap_eV": 0.0, "states_at_fermi_level_per_eV_per_atom": 0.36, "unenhanced_sommerfeld_coefficient_mJ_per_K2_per_mol_of_atoms": 0.85, "density_g_per_cm3": 5.39, "volume_Å3_per_atom": 22.5, "magnetic_order": "none", "dimensions_of_bonding": 3, "is_polar": false, "nearest_neighbours_Å": {"Ag–Cl": 2.49, "Ag–Br": 2.62}, "neighbours": {"Ag1": "4 Cl (2 at 2.49 and 2 at 3.02 Å) and 2 Br at 2.62 Å [AgCl₄Br₂ octahedron, uneven bonds, angles 84 to 96°]", "Ag2": "4 Cl at 2.64 to 2.87 Å and 2 Br at 2.77 and 2.94 Å [AgCl₄Br₂ octahedron, angles 77 to 121°]", "Ag3": "5 Cl (3 at 2.50 to 2.58 and 2 at 2.91 to 2.94 Å) and 1 Br at 2.64 Å [AgCl₅Br octahedron, uneven bonds, angles 84 to 98°]", "Br": "4 Ag at 2.62 to 2.94 Å", "Cl1": "4 Ag (2 at 2.50 and 2 at 2.91 Å, the nearest two 180° apart)", "Cl2": "4 Ag at 2.56 to 2.94 Å", "Cl3": "5 Ag at 2.49 to 3.02 Å"}, "shortest_distances_of_other_pairs_Å": {"Ag–Ag": 3.71}, "lowest_mixture_of_other_formulas": [{"formula": "Ag3Cl4", "space_group": "P-1", "share_of_atoms": 0.486, "formation_energy_eV_per_atom": -0.66, "structure_is_by_analogy": true}, {"formula": "Ag3Br2Cl2", "space_group": "P-1", "share_of_atoms": 0.486, "formation_energy_eV_per_atom": -0.531, "structure_is_from": "OQMD"}, {"formula": "Br2", "share_of_atoms": 0.028}], "energy_above_that_mixture_meV_per_atom": 10}, "structure": {"cell": {"a": 3.857, "b": 6.427, "c": 11.709, "alpha": 72.62, "beta": 79.2, "gamma": 80.08}, "sites": [["Ag", "1a", 0, 0, 0], ["Ag", "2i", 0.2009, 0.3987, 0.1765], ["Ag", "2i", 0.3179, 0.2349, 0.5707], ["Br", "2i", 0.1909, 0.9455, 0.7832], ["Cl", "1b", 0, 0, 0.5], ["Cl", "2i", 0.359, 0.5124, 0.3614], ["Cl", "2i", 0.3435, 0.3192, 0.9423]], "relaxed_in": "r²SCAN+rVV10", "before_relaxation": {"source": "a calculated one from the Alexandria database", "space_group": "P-1", "cell": {"a": 3.818, "b": 6.77, "c": 12.587, "alpha": 82.66, "beta": 87.08, "gamma": 76}, "sites": [["Ag", "1a", 0, 0, 0], ["Ag", "2i", 0.2875, 0.4536, 0.1579], ["Ag", "2i", 0.3751, 0.2454, 0.557], ["Br", "2i", 0.1009, 0.839, 0.8162], ["Cl", "1b", 0, 0, 0.5], ["Cl", "2i", 0.2303, 0.5531, 0.367], ["Cl", "2i", 0.3069, 0.2896, 0.9126]]}}, "notes_on_the_results": {"notes": ["DFT reaches this structure both by itself and after a learned potential has taken the relaxation's first steps. No distortion of lower symmetry was looked for, except any that an order of spins or orbitals brings, so the crystal may be unstable against one.", "The crystal's relaxation moved far from the starting structure.", "Through its 2 Br and 4 Cl, Ag1 shares edges with 8 Ag, and corners with 6 Ag (Ag–Br/Cl–Ag 131 to 164°). Through its 2 Br and 4 Cl, Ag2 shares edges with 7 Ag, and corners with 7 Ag (Ag–Cl/Br–Ag 100 to 164°). Through its 1 Br and 5 Cl, Ag3 shares edges with 5 Ag, and corners with 8 Ag (Ag–Cl/Br–Ag 100 to 180°).", "Another structure of this formula, one from Alexandria in space group P-1 too but with its atoms arranged differently, lies 10 meV per atom above the crystal.", "No lower state came from starting with parallel or opposed spins.", "By the formula's charges, there are holes on its Ag or its anions, which r²SCAN+rVV10 may spread too far. So the real crystal may have moments or a gap, as most other salts with such holes do in our calculations."], "on_the_method": {"known_error": "On compounds with a large volume per atom in our tests, it missed measured formation enthalpies by 0.06 eV per atom and volumes by 1.7% on average. Its competing phases and elements may have used any of our builds. Put on one zero, their energies agreed within 0.13 meV per atom in nine of ten, but about one magnetic run in fifty ended in another state."}}, "run_times": {"relaxation_and_ground_state": ["The learned potential PET-MAD, first guess at the structure, which DFT may not use (12 atoms): 14 s on 4 vCPUs (Intel Xeon).", "r²SCAN+rVV10 single point, 21 runs: from 5 s (12 atoms, 96 k-points, light settings) to 61 s (24 atoms, 48 k-points, spin-polarised, light settings) on 16 vCPUs (Intel Xeon), summing to 7.4 min.", "r²SCAN+rVV10 relaxation, 7 runs (12 atoms): from 19 s (168 k-points, 2 steps) to 3.5 min (160 k-points, spin-polarised, 15 steps) on 16 vCPUs (Intel Xeon), summing to 10 min.", "r²SCAN+rVV10 single point with band energies (12 atoms, 180 k-points, bands at 474 k-points): 33 s on 16 vCPUs (Intel Xeon).", "Together these used 4.9 vCPU-hours."]}}